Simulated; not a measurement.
{"formula": "Zr5CoBi3", "space_group": "P6_3/mcm", "property": "relaxed structure and formation energy", "method": {"name": "r²SCAN", "program": "dft", "known_error": "On magnetic metals in our tests, it missed measured formation enthalpies by 0.08 eV per atom and volumes by 2% on average. Its competing phases and elements may have used any of our builds. Put on one zero, their energies agreed within 0.13 meV per atom in nine of ten, but about one magnetic run in fifty ended in another state."}, "notes": ["A learned potential took the relaxation's first steps, and DFT finished it. No distortion of lower symmetry was looked for, except any that an order of spins or orbitals brings, so the crystal may be unstable against one.", "The values with spin–orbit coupling rest on a further run, with no atom moved and the spins started along c. All the others leave it out. In our tests on four compounds of Pb, formation energies lay 0.12 eV per atom below measured enthalpies on average without the coupling, and 0.03 below with it.", "The hull is built from a list of measured and predicted phases of these elements, in the same method. Most of those were relaxed by a learned potential and then loosely by DFT, which in a few left the potential's cell as it was.", "In our tests the cohesive energies of 22 transition metals missed by 0.4 eV per atom on average, and a compound carries its elements' errors in proportion.", "Without spin–orbit coupling, which lowers free atoms of Tl, Pb, Bi and Po, the cohesive energy is too high.", "The states at the Fermi level are averaged over about 0.1 eV.", "A label such as Zr1 counts that element's sites, in the structure's order.", "The formation energy is relative to ω-Zr (lower in r²SCAN than its usual form), ferromagnetic fcc Co (lower in r²SCAN than its usual form) and rhombohedral Bi.", "Our list of phases has no other structure of this formula, so none was compared.", "r²SCAN puts the magnetic metals Cr, Fe and Co too low in energy beside many of their compounds, so one that has been made can seem unstable, most of all where that element is among its competing phases. In our tests, the formation energies of CoSb, Co₂P, Zr₂Co, HfCo₂, FeGe, FeSi and Cr₃Si lay about 0.1 to 0.2 eV per atom above measured ones, but those of Pt's alloys with Cr or Fe (CrPt₃, FePt, FePt₃ and Fe₃Pt) lay about as far below.", "r²SCAN can give a metal moments that are too large, or that the real one lacks, and can choose the wrong order."], "caution": "Some of these results are doubtful; see the notes after them.", "values": {"formation_energy_eV_per_atom": -0.45, "energy_above_hull_meV_per_atom": 0, "cohesive_energy_eV_per_atom": 4.9, "band_gap_eV": 0.0, "states_at_fermi_level_per_eV_per_atom": 0.64, "unenhanced_sommerfeld_coefficient_mJ_per_K2_per_mol_of_atoms": 1.52, "density_g_per_cm3": 9.61, "volume_Å3_per_atom": 21.92, "magnetic_order": "antiferromagnetic", "kind_of_order_is_decided_in_this_method": false, "net_moment_μB_per_formula_unit": 0.0, "formation_energy_with_spin_orbit_eV_per_atom": -0.417, "band_gap_with_spin_orbit_eV": 0.0, "states_at_fermi_level_with_spin_orbit_per_eV_per_atom": 0.65, "dimensions_of_bonding": 3, "is_polar": false, "nearest_neighbours_Å": {"Zr–Co": 2.6, "Zr–Zr": 2.94, "Zr–Bi": 3.02}, "neighbours": {"Zr1": "8 Zr (2 at 2.94 and 6 at 3.70 Å) and 6 Bi at 3.08 Å", "Zr2": "2 Co at 2.60 Å (69° apart), 5 Bi (2 at 3.02, 1 at 3.19 and 2 at 3.22 Å) and 10 Zr (4 at 3.65, 4 at 3.70 and 2 at 3.72 Å)", "Co": "6 Zr at 2.60 Å and 2 Co at 2.94 Å", "Bi": "9 Zr at 3.02 to 3.22 Å and 2 Bi at 3.50 Å"}, "shortest_distances_of_other_pairs_Å": {"Co–Bi": 3.75}, "lowest_mixture_of_other_formulas": [{"formula": "Zr10Bi7", "space_group": "P-31m", "share_of_atoms": 0.756, "formation_energy_eV_per_atom": -0.463, "structure_is_by_analogy": true}, {"formula": "ZrCo", "space_group": "Pm-3m", "share_of_atoms": 0.178, "formation_energy_eV_per_atom": -0.318, "structure_is_from": "the Materials Project"}, {"formula": "ZrCoBi", "space_group": "F-43m", "share_of_atoms": 0.067, "formation_energy_eV_per_atom": -0.42, "structure_is_from": "the Materials Project"}], "energy_above_that_mixture_meV_per_atom": -16}, "structure": {"cell": {"a": 8.796, "c": 5.89}, "sites": [["Zr", "4d", "1/3", "2/3", 0], ["Zr", "6g", 0.2442, 0, 0.25], ["Co", "2b", 0, 0, 0], ["Bi", "6g", 0.6074, 0, 0.25]], "relaxed_in": "r²SCAN", "before_relaxation": {"source": "a guess, made by putting other elements into another crystal's structure, and relaxing or resizing it with learned potentials", "space_group": "P6_3/mcm", "cell": {"a": 8.82, "c": 5.901}, "sites": [["Zr", "4d", "1/3", "2/3", 0], ["Zr", "6g", 0.2473, 0, 0.25], ["Co", "2b", 0, 0, 0], ["Bi", "6g", 0.6081, 0, 0.25]]}}, "notes_on_the_results": {"notes": ["The relaxed crystal is itself among the listed phases, one built by analogy with a form of Zr₅CoSb₃.", "The magnetic order is undecided, since the lowest states are too close to rank with confidence."]}, "run_times": {"relaxation_and_ground_state": ["The learned potential PET-OMat, first guess at the structure, which DFT may not use (18 atoms): 7 s on 4 vCPUs (Intel Xeon).", "r²SCAN single point, 2 runs (18 atoms): 19 s (175 k-points, light settings) and 26 s (36 k-points, spin-polarised) on 4 vCPUs (AMD EPYC).", "r²SCAN single point, 12 runs (spin-polarised): from 13 s (18 atoms, 175 k-points, light settings) to 2.2 min (36 atoms, 144 k-points, light settings) on 16 vCPUs (AMD EPYC), summing to 9.8 min.", "r²SCAN relaxation, 2 runs (18 atoms, 175 k-points, spin-polarised, 5 steps): 33 s each on 16 vCPUs (AMD EPYC).", "r²SCAN single point with band energies (36 atoms, 162 k-points, bands at 84 k-points, spin-polarised): 2.7 min on 16 vCPUs (AMD EPYC).", "r²SCAN single point with density of states (36 atoms, 30 k-points, 240-point k-mesh for the density of states, spin-polarised): 75 s on 16 vCPUs (AMD EPYC).", "r²SCAN+SOC single point with density of states (36 atoms, 30 k-points, 240-point k-mesh for the density of states): 6.1 min on 16 vCPUs (AMD EPYC).", "Together these used 5.6 vCPU-hours."]}}